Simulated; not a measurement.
{"formula": "ZnRh2Se4", "space_group": "Fd-3m", "property": "relaxed structure and formation energy", "method": {"name": "r²SCAN", "program": "dft", "known_error": "On compounds other than oxides and halides in our tests, it missed measured formation enthalpies by 0.06 eV per atom and volumes by 1.6% on average. Its competing phases and elements may have used any of our builds. Put on one zero, their energies agreed within 0.13 meV per atom in nine of ten, but about one magnetic run in fifty ended in another state."}, "notes": ["A learned potential took the relaxation's first steps, and DFT finished it. No distortion of lower symmetry was looked for, except any that an order of spins or orbitals brings, so the crystal may be unstable against one.", "The hull is built from a list of measured and predicted phases of these elements, in the same method. Most of those were relaxed by a learned potential and then loosely by DFT, which in a few left the potential's cell as it was.", "In our tests the cohesive energies of 22 transition metals missed by 0.4 eV per atom on average, and a compound carries its elements' errors in proportion.", "The formation energy is relative to hcp Zn, fcc Rh and trigonal Se.", "Our list of phases has no other structure of this formula, so none was compared."], "caution": "Some of these results are doubtful; see the notes after them.", "values": {"formation_energy_eV_per_atom": -0.604, "energy_above_hull_meV_per_atom": 5, "cohesive_energy_eV_per_atom": 3.81, "band_gap_eV": 0.66, "gap_is_direct": false, "least_direct_gap_eV": 0.73, "density_g_per_cm3": 6.83, "volume_Å3_per_atom": 20.4, "magnetic_order": "none", "dimensions_of_bonding": 3, "is_polar": false, "nearest_neighbours_Å": {"Rh–Se": 2.49, "Zn–Se": 2.49}, "neighbours": {"Zn": "4 Se at 2.49 Å [ZnSe₄ tetrahedron]", "Rh": "6 Se at 2.49 Å [RhSe₆ octahedron, angles 84 to 96°]", "Se": "1 Zn at 2.49 Å and 3 Rh at 2.49 Å"}, "shortest_distances_of_other_pairs_Å": {"Rh–Rh": 3.7}, "lowest_mixture_of_other_formulas": [{"formula": "Rh2Se3", "space_group": "Pbcn", "share_of_atoms": 0.714, "formation_energy_eV_per_atom": -0.512, "structure_is_from": "the Materials Project"}, {"formula": "ZnSe", "space_group": "F-43m", "share_of_atoms": 0.286, "formation_energy_eV_per_atom": -0.851, "structure_is_from": "the Materials Project"}], "energy_above_that_mixture_meV_per_atom": 5}, "structure": {"origin_choice": 2, "cell": {"a": 10.454}, "sites": [["Zn", "8a", 0.125, 0.125, 0.125], ["Rh", "16d", 0.5, 0.5, 0.5], ["Se", "32e", 0.2623, 0.2623, 0.2623]], "relaxed_in": "r²SCAN", "before_relaxation": {"source": "a calculated one, made by putting other elements into a structure from the Materials Project or the Crystallography Open Database and relaxing it with the learned potential PET-OMat", "space_group": "Fd-3m", "origin_choice": 2, "cell": {"a": 10.557}, "sites": [["Zn", "8a", 0.125, 0.125, 0.125], ["Rh", "16d", 0.5, 0.5, 0.5], ["Se", "32e", 0.2635, 0.2635, 0.2635]]}}, "notes_on_the_results": {"notes": ["With a gap as narrow as this crystal's, r²SCAN can put the wrong valley lowest, as it does in Ge.", "Through its 4 Se, Zn shares corners with 12 Rh. Through its 6 Se, Rh shares edges with 6 Rh, and corners with 6 Zn.", "The relaxed crystal is itself among the listed phases, one from Alexandria.", "No moments survive from a start with parallel spins.", "The band gap is indirect, from a point near k = (0.56, 0.56, 0) to a point near k = (0.87, 0.02, 0). The least direct gap lies at a point near k = (0.85, 0, 0). Here k is in the reciprocal axes of the conventional cell.", "At its size, the gap in r²SCAN is typically 20 to 40% too narrow, by our tests, and can be under half the real one."]}, "run_times": {"relaxation_and_ground_state": ["The learned potential PET-MAD, first guess at the structure, which DFT may not use (14 atoms): 10 s on 4 vCPUs (Intel Xeon).", "r²SCAN single point, 3 runs (14 atoms): from 10 s (128 k-points) to 14 s (3×3×3 k-mesh, spin-polarised) on 4 vCPUs (AMD EPYC), summing to 34 s.", "r²SCAN relaxation (14 atoms, 4×4×4 k-mesh, 4 steps): 12 s on 4 vCPUs (AMD EPYC).", "r²SCAN single point with band energies, 4 runs (14 atoms, 5×5×5 k-mesh): from 9 s (bands at 7 k-points) to 19 s (bands at 34 k-points) on 4 vCPUs (AMD EPYC), summing to 62 s.", "Together these used 7.9 vCPU-minutes."]}}